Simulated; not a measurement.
{"conductor": "Rh (fcc)", "boundary": "Σ5 (310)[001] symmetric tilt boundary", "disorientation_deg": 36.9, "guest": "Mo", "series": ["The resistance that guests add to the Σ5 (310)[001] symmetric tilt boundary of Rh (fcc)", "The resistance that Mo adds to conductors' grain boundaries"], "method": "Landauer transmission at zero bias between two semi-infinite perfect crystals, from plane-wave PAW DFT in our DFT code, in r²SCAN, PBEsol and LAK (the meta-GGA of Lebeda, Aschebrock and Kümmel), all on one structure. The junction's potential comes from a slab of 80 atoms, with about 15 Å or more of each crystal, k-points that span 38 Å or more, a Gaussian smearing of 0.1 eV and no search for lower electronic states. Each crystal's potential comes from a bulk run of its own. The plane waves fade out smoothly around 450 eV in r²SCAN, 360 eV in PBEsol and 570 eV in LAK. The conductance per area, G, is averaged over the electrons' energies at 300 K, with the atoms at rest, and is summed over 658 inequivalent k-points in r²SCAN, which the program refined. With G₁ and G₂ the perfect crystals' ballistic conductances, the specific resistance is 1/G − (1/G₁ + 1/G₂)/2, a formula that takes the arriving electrons' directions to be randomised. 1 fΩ m² is 10⁻¹⁵ Ω m². Those sizes and methods are of the cell with 4.38 guests per nm². The clean boundary has the same cutoffs, in its own repeat.", "structure_found_by": "The clean boundary is flat, ordered and at 0 K. 3,467 trials on interatomic potentials, ranked by the learned potential PET-MAD, proposed its forms. r²SCAN relaxed the best in a periodic bicrystal, whose boundaries are about 12 Å apart, and this is the lowest that ended soundly, or the simplest that ties with it. It was then set between two perfect crystals at r²SCAN's lattice, which were held at the offset of that bicrystal's grains, and r²SCAN relaxed the 18 Å between them again, in a slab with about 7 Å or more of each. At 1.09 guests per nm², a learned potential proposed the guest's sites, r²SCAN relaxed 6 of them, and the lowest sound one was taken. Each denser cell starts from that site in a smaller repeat, with no new search, so it needn't be the lowest form at its coverage, and whether it would form wasn't calculated. Every cell was relaxed as a bicrystal with guests at one of its two boundaries, whose grains could part and slide, and then between perfect crystals as the clean one was. The guests are an ordered array, and not a random one. The dilute guest had no moment over 0.1 μB, so no cell has spin.", "tests": "On 15 ordered grain boundaries in 11 conductors, 25 Å of each crystal in the slab changed the resistance by at most 0.5%. Relaxing a region about 10 Å thicker around each of those boundaries changed its resistance by at most 2%. As a second code, SIESTA with TBtrans repeated 200 of our smaller ordered boundaries in PBEsol, on the same structures and by the same formula. Of those, 95 had a guest, and 183 were drawn at random. It gave no result on 2 more. Our DFT code's whole resistance differed from SIESTA's by a median 1.3%, and by at most 20%. In seven null tests, in which the guest was the host's own atom in a shaken supercell, the resistance came within 1.5% of the clean boundary's, and our margin for a real change is twice that. Without the refined run, what the guests add in the main method moved by a median 0.2% of the clean boundary's resistance, and by at most 3%, in 51 cells of 19 cases. A null test at copper's coherent twin was then 3.6% off, so without that run the margin is 7% at a boundary that reflects under a tenth.", "lab_check": "We found no usable measurement of what a known amount of an impurity adds to a boundary's resistance. On elemental metals' clean boundaries this method missed its lab check, as in earlier studies, since real polycrystals resisted up to several times as much.", "the_dilute_site": {"about": "In r²SCAN, PBEsol and RPBE, on r²SCAN's structures, scaled to each method's lattice, at a fixed length and at 0 K. A negative energy favours the boundary over the guest's lowest site in the bulk. In 20 tests, twice the area moved such an energy by about 0.04 eV on average (3 to 6% of the mean size), and by 0.2 eV at most. The lab check above isn't of these energies.", "sort": "in place of Rh", "distance_from_the_boundary's_plane_A": 3.41, "segregation_energy_eV": {"r²SCAN": -0.21, "PBEsol": -0.2, "RPBE": -0.19}}, "by_coverage": [{"guests_per_nm2": 1.09, "guests'_spacing_along_their_rows_and_between_those_A": [9.7, 9.5], "doubts": ["Some of these results are doubtful; see the notes after them."], "results": {"r²SCAN": {"specific_resistance_fOhm_m2": 0.553, "conductance_per_fOhm_m2": 1.025, "perfect_crystal's_ballistic_conductance_per_fOhm_m2": 2.36, "percent_of_channels_reflected": 56.7, "program's_estimate_of_the_k_sum's_error_in_the_conductance_percent": 0.9}, "PBEsol": {"specific_resistance_fOhm_m2": 0.57, "conductance_per_fOhm_m2": 1.005, "perfect_crystal's_ballistic_conductance_per_fOhm_m2": 2.35, "percent_of_channels_reflected": 57.3, "program's_estimate_of_the_k_sum's_error_in_the_conductance_percent": 0.9}, "LAK": {"specific_resistance_fOhm_m2": 0.535, "conductance_per_fOhm_m2": 1.048, "perfect_crystal's_ballistic_conductance_per_fOhm_m2": 2.38, "percent_of_channels_reflected": 56.0, "program's_estimate_of_the_k_sum's_error_in_the_conductance_percent": 0.9}}, "clean_boundary's_specific_resistance_fOhm_m2": {"r²SCAN": 0.525, "PBEsol": 0.543, "LAK": 0.502}, "added_resistance_fOhm_m2": {"r²SCAN": 0.028, "PBEsol": 0.027, "LAK": 0.032}, "added_as_percent_of_the_clean": {"r²SCAN": 5, "PBEsol": 5, "LAK": 6}, "agreement": "All 3 methods with a value have it raise the resistance, by 5% to 6%.", "in_r²SCAN": {"guest's_neighbours_within_1.25_times_its_shortest_bonds_A": {"Rh": [2.6, 2.6, 2.65, 2.66, 2.66, 2.68, 2.68, 2.68, 2.71, 2.71, 2.71, 2.72]}, "widening_over_the_clean_boundary_A": 0.01, "grains'_slide_from_the_start_A": 0.02, "largest_change_in_a_distance_under_3.5_A_from_the_start_A": 0.01, "guest's_Bader_charge_e": 1.11}, "notes_on_the_results": {"doubts": ["In r²SCAN and PBEsol and LAK this cell or the clean one lacks the second, refined self-consistent run, so their difference is less sure.", "In the transmission's longer slab r²SCAN leaves a force of 0.11 eV/Å on a relaxed atom."]}}, {"guests_per_nm2": 4.38, "guests'_spacing_along_their_rows_and_between_those_A": [3.8, 6.0], "doubts": ["Some of these results are doubtful; see the notes after them."], "results": {"r²SCAN": {"specific_resistance_fOhm_m2": 0.654, "conductance_per_fOhm_m2": 0.9284, "perfect_crystal's_ballistic_conductance_per_fOhm_m2": 2.37, "percent_of_channels_reflected": 60.7, "program's_estimate_of_the_k_sum's_error_in_the_conductance_percent": 0.8}, "PBEsol": {"specific_resistance_fOhm_m2": 0.67, "conductance_per_fOhm_m2": 0.9126, "perfect_crystal's_ballistic_conductance_per_fOhm_m2": 2.35, "percent_of_channels_reflected": 61.1, "program's_estimate_of_the_k_sum's_error_in_the_conductance_percent": 0.8}, "LAK": {"specific_resistance_fOhm_m2": 0.633, "conductance_per_fOhm_m2": 0.9499, "perfect_crystal's_ballistic_conductance_per_fOhm_m2": 2.38, "percent_of_channels_reflected": 60.1, "program's_estimate_of_the_k_sum's_error_in_the_conductance_percent": 0.8}}, "clean_boundary's_specific_resistance_fOhm_m2": {"r²SCAN": 0.525, "PBEsol": 0.543, "LAK": 0.502}, "added_resistance_fOhm_m2": {"r²SCAN": 0.13, "PBEsol": 0.127, "LAK": 0.131}, "added_as_percent_of_the_clean": {"r²SCAN": 25, "PBEsol": 23, "LAK": 26}, "agreement": "All 3 methods with a value have it raise the resistance, by 23% to 26%.", "in_r²SCAN": {"guest's_neighbours_within_1.25_times_its_shortest_bonds_A": {"Rh": [2.61, 2.61, 2.65, 2.66, 2.66, 2.68, 2.68, 2.69, 2.69, 2.7, 2.7, 2.71]}, "widening_over_the_clean_boundary_A": 0.04, "grains'_slide_from_the_start_A": 0.08, "largest_change_in_a_distance_under_3.5_A_from_the_start_A": 0.12, "guest's_Bader_charge_e": 1.1}, "notes_on_the_results": {"doubts": ["In r²SCAN and PBEsol and LAK this cell or the clean one lacks the second, refined self-consistent run, so their difference is less sure.", "In the transmission's longer slab r²SCAN leaves a force of 0.12 eV/Å on a relaxed atom."]}}], "the_boundary": {"about": "In r²SCAN, for the clean boundary in the periodic bicrystal. A bond joins atoms within 3.24 Å. An atom is disturbed if its neighbours lie, as a root mean square, over a tenth of the shortest bond from their places in either grain.", "lattice_constants_A": [3.801, 3.801, 3.801], "energy_J_m2": 1.458, "excess_volume_A3_per_A2": 0.35, "repeat's_area_A2": 22.8, "the_boundary's_plane_is": "a glide plane", "disturbed_atoms_per_nm2": 35.0, "net_bonds_missing_per_nm2": 26.3, "shortest_distances_A": {"bicrystal": {"Rh–Rh": 2.45}, "bulk": {"Rh–Rh": 2.69}}}, "structure_at_4.38_guests_per_nm2": {"guest's_place_among_the_atoms_between_counted_from_0": 9, "repeat_in_the_plane_A": [[3.8006, 0.0, 0.0], [0.0, 6.0093, 0.0]], "lower_crystal": {"fills_the_heights_below_A": 2.592, "vectors_A": [[-3.8006, 0.0, 0.0], [0.0, -6.0093, 0.0], [1.9003, -1.8028, 0.6009]], "atoms_A": [["Rh", -0.001, 4.524, 5.897]]}, "atoms_between_A": [["Rh", 1.899, 1.517, 2.907], ["Rh", -0.001, 5.725, 3.484], ["Rh", 1.899, 3.918, 4.103], ["Rh", -0.001, 2.097, 4.672], ["Rh", 1.899, 0.307, 5.304], ["Rh", -0.001, 4.484, 5.912], ["Rh", 1.899, 2.713, 6.533], ["Rh", -0.001, 0.949, 7.112], ["Rh", 1.899, 5.106, 7.684], ["Mo", -0.001, 3.324, 8.358], ["Rh", 1.899, 1.543, 8.925], ["Rh", -0.001, 5.701, 9.536], ["Rh", 1.899, 3.935, 10.045], ["Rh", -0.001, 2.171, 10.782], ["Rh", 1.899, 0.25, 11.218], ["Rh", 1.899, 3.157, 12.405], ["Rh", -0.001, 5.063, 12.773], ["Rh", 1.899, 0.839, 13.582], ["Rh", -0.001, 2.647, 14.081], ["Rh", 1.899, 4.448, 14.655], ["Rh", -0.001, 0.25, 15.291], ["Rh", 1.899, 2.056, 15.918], ["Rh", -0.001, 3.85, 16.492], ["Rh", 1.899, 5.65, 17.078], ["Rh", -0.001, 1.439, 17.698], ["Rh", 1.899, 3.255, 18.299], ["Rh", -0.001, 5.047, 18.893], ["Rh", 1.899, 0.847, 19.494], ["Rh", -0.001, 2.648, 20.096], ["Rh", 1.899, 4.451, 20.691]], "upper_crystal": {"fills_the_heights_above_A": 20.997, "vectors_A": [[3.8006, 0.0, 0.0], [0.0, 6.0093, 0.0], [-1.9003, 1.8028, 0.6009]], "atoms_A": [["Rh", -0.001, 1.449, 17.692]]}}, "run_times": ["r²SCAN relaxation between two leads, in our DFT code (54 atoms): 8 s on one H200.", "r²SCAN relaxation of a bicrystal and its third vector, in our DFT code (152 atoms): 21 s on one H100.", "r²SCAN relaxation of a bicrystal and its third vector, in our DFT code (152 atoms): 262 s on 32 vCPUs (Intel Xeon).", "r²SCAN relaxation between two leads, in our DFT code, 2 runs (54 to 216 atoms): 11 to 26 s each on one H100.", "r²SCAN transmission in our DFT code, 3 runs (80 to 320 atoms): 40 to 433 s each on one H100.", "PBEsol transmission in our DFT code, 2 runs (80 to 320 atoms): 60 to 353 s each on one H100.", "LAK transmission in our DFT code, 3 runs (80 to 320 atoms): 40 to 404 s each on one H100.", "PBEsol transmission in our DFT code (80 atoms): 312 s on 32 vCPUs (AMD EPYC).", "r²SCAN relaxation of a bicrystal and its third vector, in our DFT code, 2 runs (38 atoms): 18 to 80 s each on 16 vCPUs (AMD EPYC)."]}